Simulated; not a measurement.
{"formula": "RbClO3", "space_group": "R3m", "property": "relaxed structure and ground state", "method": {"name": "LAK", "program": "VASP 6.6.1", "in_general": "The crystal is relaxed with density functional theory in VASP, a plane-wave PAW code, using LAK, a meta-GGA functional, with spin. DFT starts from a learned potential's guess (PET-MAD or PET-OMat) where that lies near the starting structure, and from the starting structure too where the guess goes far. A few collinear magnetic orders are tried wherever a moment survives, and the relaxation keeps the starting symmetry unless such an order lowers it. All this is at 0 K, for perfectly ordered crystals, without zero-point energy, spin–orbit coupling, a Hubbard U or long-range dispersion forces. VASP gives the energies, forces and stresses, and our own optimiser moves the atoms and the cell, with the stress corrected for the finite cutoff."}, "structure": {"cell": {"a": 6.021, "c": 7.981}, "sites": [["Rb", "3a", 0, 0, 0], ["Cl", "3a", 0, 0, 0.4682], ["O", "9b", 0.1324, 0.8676, 0.3968]], "relaxed_in": "LAK", "starting_structure": "a measured one from the Crystallography Open Database", "before_relaxation": {"space_group": "R3m", "cell": {"a": 6.092, "c": 8.173}, "sites": [["Rb", "3a", 0, 0, 0], ["Cl", "3a", 0, 0, 0.4668], ["O", "9b", 0.1296, 0.8704, 0.3981]]}}, "values": {"volume_Å3_per_atom": 16.71, "density_g_per_cm3": 3.36, "formation_energy_eV_per_atom": -0.839, "band_gap_eV": 5.76, "least_direct_gap_eV": 5.76, "magnetic_order": "none"}, "measured": ["Measured at an unlisted temperature: a = 6.092 Å and c = 8.173 Å (Brunton, Materials Research Bulletin 8, 791, 1973; COD 1524107). The relaxed volume is 4.6% smaller. In the measured cell, the relaxed fractional coordinates put every atom within 0.03 Å of its measured place."], "notes_on_the_results": {"notes": ["Relaxed RbClO₃: space group R3m, 5 atoms in the primitive cell, 16.71 Å³ per atom, 3.36 g/cm³", "Neighbours: Rb has 12 O (3 at 3.00, 6 at 3.07 and 3 at 3.46 Å) [distorted RbO₁₂ cuboctahedron]. Cl has 3 O at 1.49 Å. O has 1 Cl at 1.49 Å and 4 Rb (1 at 3.00, 2 at 3.07 and 1 at 3.46 Å). The shortest Rb–Cl distance is 3.64 Å.", "Formation energy: −0.839 eV per atom, from bcc Rb (space group Im-3m), Cl₂ molecules and O₂ molecules.", "Magnetism: no moments survive from a start with parallel spins.", "Band gap (LAK): 5.76 eV, direct, at the zone-boundary point k = (0, 0, 1.5). Here k is in the reciprocal axes of the conventional cell."]}, "run_times": {"this_calculation": ["VASP, LAK single point, 2 runs (5 atoms): 46 s (54 k-points, spin-polarised, light settings) and 2.3 min (256 k-points) on 4 vCPUs (AMD EPYC).", "The learned potential PET-OMat, finite-difference Hessian to precondition DFT's relaxation (5 atoms): 10 s on 4 vCPUs (Intel Xeon).", "VASP, LAK relaxation (5 atoms, 54 k-points, 3 steps): 97 s on 4 vCPUs (AMD EPYC).", "VASP, LAK single point with band energies (5 atoms, 108 k-points, bands at 103 k-points): 2.4 min on 4 vCPUs (AMD EPYC).", "Together these used 29 vCPU-minutes."]}}